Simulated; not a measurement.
{"formula": "Cu2ZnSiSe4", "space_group": "I-4", "property": "quasiparticle band gap", "method": {"name": "G₀W₀ from r²SCAN with the DFT code's correction for the incomplete basis, without phonons or spin–orbit coupling, but for the values that name the coupling", "program": "The DFT code, with the basis correction from", "known_error": "In our tests on 40 compounds of Cu, G₀W₀ from r²SCAN with the basis correction and the self-energy's diagonal alone missed 26 measured band gaps by 0.3 eV on average (by 14% in the median) and by 0.8 at worst, and was too wide in 6 and too narrow in 20. It lay from 0.19 eV below to 0.78 eV above the 14 measured optical gaps, which excitons can lower, and differed from them by 7% in the median. Spin–orbit coupling was included in those tests."}, "notes": ["For the gap with spin–orbit coupling, each band edge is moved as the coupling moves it in r²SCAN."], "structure": {"cell": {"a": 5.56, "c": 10.938}, "sites": [["Cu", "2a", 0, 0, 0], ["Cu", "2c", 0, 0.5, 0.25], ["Zn", "2b", 0, 0, 0.5], ["Si", "2d", 0, 0.5, 0.75], ["Se", "8g", 0.2368, 0.2553, 0.8709]], "relaxed_in": "r²SCAN", "starting_structure": "a calculated one from the Materials Project"}, "values": {"band_gap_eV": 1.96, "gap_type": "direct", "valence_top_at": "Γ", "conduction_bottom_at": "Γ", "least_direct_gap_eV": 1.96, "numerical_error_eV": 0.25, "quasiparticle_weight_at_valence_top": 0.72, "quasiparticle_weight_at_conduction_bottom": 0.79, "gap_between_the_same_states_in_r²SCAN_eV": 1.12, "gap_between_the_same_states_with_bare_exchange_eV": 9.7, "band_gap_with_spin_orbit_eV": 1.93, "least_direct_gap_with_spin_orbit_eV": 1.93}, "measured": ["Measured on Cu2ZnSiSe4 (wurtz-stannite, Pmn21): band gap 2.2 eV (300 K, indirect).", "Measured on Cu2ZnSiSe4 (Pmn21): band gap 2.35 eV (roughly, a direct gap, at room temperature, by electrolyte electroreflectance, on a single crystal).", "Measured on Cu2ZnSiSe4 (orthorhombic, wurtzite-derived, Pmn21): band gap 2.2 eV.", "Measured on Cu2ZnSiSe4 (wurtz-stannite, Pmn21): smallest direct gap 2.35 eV (300 K)."], "ground_state": {"method": "r²SCAN", "program": "dft", "energy_above_hull_meV_per_atom": 0, "band_gap_eV": 1.12, "magnetic_order": "none"}, "notes_on_the_results": {"notes": ["On 75 k-points, with the screening and the empty bands cut off at 100 eV, G₀W₀'s gap is an unconverged 1.58 eV between the final edge states. Extrapolating the mesh, from 32 and 75 points, changes that by +0.03 eV. The DFT code's own correction for the incomplete basis, taken from two further runs on that finer mesh, one without it and one with it and with the program's own choice of bands and screening cutoff, changes it by +0.35 eV. The numerical error is about ±0.25 eV, mostly from the basis. The basis's share of that error isn't measured for this crystal, but is taken as 40% of the correction, and at least 0.25 eV.", "The compact d levels of Cu and Zn converge very slowly with the basis in GW, so where they form a band edge, the gap rests on the DFT code's correction for that basis, and may be off by a few tenths of an eV. Its accuracy isn't established for Zn, where the error may be larger.", "As is usual, this G₀W₀ takes only the self-energy's diagonal, and linearises the quasiparticle equation. The weights Z are from the runs without the basis correction.", "The DFT code gives the quasiparticle levels and their correction for the basis, and our own scripts extrapolate them in k-points and interpolate them onto a denser mesh of k-points."]}, "run_times": {"this_property": ["G₀W₀@r²SCAN quasiparticle energies with their ground state (8 atoms, 32 k-points, 443 bands, 100 eV screening cutoff): 53 s on 4 vCPUs (Intel Xeon).", "G₀W₀@r²SCAN quasiparticle energies with their ground state (8 atoms, 75 k-points, 443 bands, 100 eV screening cutoff): 38 s on 16 vCPUs (Intel Xeon).", "r²SCAN single point with band energies, 2 runs (8 atoms, 4×4×4 k-mesh): 10 s (bands at 1 k-point) and 17 s (bands at 17 k-points) on 4 vCPUs (Intel Xeon).", "G₀W₀@r²SCAN quasiparticle energies without the basis correction, with their ground state (8 atoms, 75 k-points, 443 bands, 100 eV screening cutoff): 83 s on 4 vCPUs (Intel Xeon).", "G₀W₀@r²SCAN quasiparticle energies with the basis correction, with their ground state (8 atoms, 75 k-points, 295 bands, 100 eV screening cutoff): 1.7 min on 4 vCPUs (Intel Xeon).", "r²SCAN+SOC single point with band energies (8 atoms, 4×4×4 k-mesh, with a search for the band edges over many further k-points): 14 s on 16 vCPUs (Intel Xeon).", "Together these used 31 vCPU-minutes."]}}